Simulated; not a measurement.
{"material": "amorphous SiO₂/largely crystalline HfO₂ with an oxide layer of 50% Sc and 50% Sr", "family": "dipole layers between amorphous silica and largely crystalline hafnia", "design": {"dopant": "Sr", "codopant": "Sc", "share": 50}, "added_cations_1e14_per_cm2": {"Sc": 3.63, "Sr": 3.63}, "method": "Learned potentials made this structure. NEP89 quenched the two films, and PET-MAD relaxed them, and then, with every mass set to 25 u, melted the middle of the stack at 5000 K, held it at 3200 K for 4.5 ps, cooled it to 1400 K in 9 ps and then to 100 K, and relaxed it. r²SCAN at 500 eV (PAW, Γ point, dipole correction) then relaxed it for up to 12 steps, towards 0.12 eV/Å. Atoms tagged 0 stayed where the potentials put them, and those tagged 2 moved as one body. The undoped stacks' and crystalline oxides' values were calculated beforehand in the DFT code, with the same PAW files. A threshold shift is the vacuum step of a blank, which is the same stack with a layer of HfO₂, less this stack's.", "check_against_measurements": "This method missed its check: for six elements, differences between mean shifts were 0.32 V off, where 0.25 was allowed and predicting no change gives 0.44. That supports a large change's direction, and not its size. The other quantities are unchecked. Measured with Sc alone, in other stacks: −0.05 V for a whole film of its oxide, with fixed charge taken out (Adachi et al., ECS Transactions 11(4), 157, 2007). Measured with Sr alone, in other stacks: the most negative of five caps of unknown dose (Kirsch et al., Applied Physics Letters, 2008), whose shifts were 0.25 to 0.6 V in size (Sivasubramani et al., VLSI Symposium 2007).", "limits": "There is no silicon channel, gate metal or fixed charge, and the layer was put at the interface by hand. The potentials have no explicit long-range electrostatics. PET-MAD's energies favour large dipoles more than r²SCAN's do, so it probably exaggerates differences between layers. The slab's free faces can set its gap. The melt's height is fixed by an assumed volume for each oxide, which the added thickness mostly repeats.", "note": "This is one small glass. Its step scatters from glass to glass by 0.6 to 1.2 V, depending on the layer, so only the mean of many is a prediction. A state's shares are as the DFT code divides it among the atoms, and another division would give other shares.", "zero_of_the_shifts": "The blank only adds HfO₂ to HfO₂, which should shift nothing, yet its vacuum step lies 0.26 ± 0.05 V from that of the stack with no layer, for an unknown cause. So the zero of these shifts is unsure by about that much, and those from the blank were mostly more negative than the measured ones.", "threshold_shift_of_all_cells_V": {"mean": -0.715, "standard_error": 0.079, "cells": 128, "mean_from_the_stack_with_no_layer": -0.45}, "r2SCAN": {"vacuum_step_hafnia_less_silica_eV": -0.997, "slab_gap_eV": 4.425, "highest_filled_state_shares": {"O": 0.94, "Si": 0.01, "Hf": 0.02, "Sc": 0.03, "Sr": 0.01}, "lowest_empty_state_shares": {"O": 0.45, "Si": 0.0, "Hf": 0.49, "Sc": 0.02, "Sr": 0.04}, "threshold_shift_V": 0.046, "largest_force_left_eV_per_angstrom": 0.059, "dopants": {"Sc": {"effective_coordination_number": 5.3, "oxygen_bond_angstrom": 2.078, "share_of_its_oxygens_on_Si": 0.17, "share_of_its_oxygens_on_Hf": 0.72}, "Sr": {"effective_coordination_number": 4.89, "oxygen_bond_angstrom": 2.493, "share_of_its_oxygens_on_Si": 0.62, "share_of_its_oxygens_on_Hf": 0.29}}, "Si_O_Si_bridges": 45, "oxygens_on_one_Si": 6, "O_O_bonds": 0}, "structure_from_the_learned_potentials": {"cell_angstrom": [10.5, 10.5, 29.0], "elements": "O O O O Si O O Si O O O Si O O Si O O Si O O O O O O O O O O Si O Si O Si O O Si O Si O O O O Si O Si O O Si O O Si Si Si O O Si O O O O O Si Si O Si Si O Si Si Si O O O O O O O O O O Hf Hf Hf Hf Hf O Hf O O Hf Hf O O O O O O O O Hf O O O Hf Hf O Hf O O Hf Hf O Hf O O Hf O O O O O O Hf O O Hf Hf Hf O O Hf Hf Hf O Hf O O O O O O O O O Sc O Sr Sr Sc Sc O O O Sr O Sr O O O Sc O O", "tags": "010000101011000010001100101101100111011101101010101010001111111000110110212121212221211122121222221122121221111222212111122112112111222211111221111111111111111111", "positions_angstrom": [[1.927, 1.31, 7.69], [8.182, 9.398, 12.89], [3.949, 4.829, 5.919], [0.362, 1.265, 5.57], [1.901, 1.433, 6.058], [4.692, 8.739, 5.435], [3.094, 3.265, 12.878], [2.369, 4.428, 6.049], [1.589, 1.201, 12.302], [0.579, 6.617, 7.493], [0.315, 6.648, 12.32], [5.916, 5.625, 12.926], [9.398, 4.539, 7.27], [5.057, 4.369, 8.12], [8.849, 8.543, 6.115], [2.846, 0.21, 5.543], [1.06, 9.183, 12.012], [0.757, 1.27, 8.807], [10.086, 7.746, 5.394], [2.122, 8.178, 5.914], [4.158, 8.317, 18.01], [8.936, 4.157, 10.98], [7.41, 8.107, 5.482], [7.438, 3.297, 8.496], [5.496, 2.564, 9.954], [5.612, 6.641, 6.729], [4.822, 8.073, 9.778], [2.583, 7.356, 10.989], [5.364, 5.053, 6.689], [0.722, 3.736, 11.992], [4.607, 2.709, 13.023], [6.166, 9.104, 7.553], [8.04, 3.655, 7.018], [4.8, 1.849, 14.35], [0.33, 5.109, 9.608], [9.123, 7.98, 9.323], [9.86, 1.13, 8.002], [0.716, 0.142, 11.412], [4.745, 1.415, 11.96], [0.448, 2.581, 9.718], [2.357, 2.89, 5.496], [8.349, 9.171, 10.12], [7.905, 5.436, 10.816], [6.804, 4.389, 6.208], [1.586, 2.717, 12.958], [1.598, 4.3, 7.505], [7.519, 5.79, 12.358], [5.981, 8.136, 6.246], [9.656, 0.538, 11.481], [1.528, 5.65, 5.294], [5.615, 1.12, 10.615], [9.491, 1.085, 6.415], [6.093, 3.808, 9.201], [8.904, 10.156, 5.963], [3.611, 9.394, 7.741], [0.962, 7.053, 5.976], [5.591, 3.987, 12.84], [0.144, 7.948, 9.905], [8.445, 6.578, 9.819], [1.181, 0.142, 9.863], [6.497, 4.974, 10.204], [8.311, 10.104, 11.452], [4.163, 7.74, 11.286], [8.875, 8.168, 7.689], [4.966, 9.235, 8.632], [0.256, 5.11, 8.008], [4.911, 6.417, 11.914], [10.483, 3.86, 10.562], [3.306, 9.262, 6.142], [1.002, 7.641, 11.298], [5.118, 0.102, 9.497], [8.444, 2.309, 6.195], [2.524, 6.583, 23.644], [5.986, 2.692, 19.675], [2.52, 1.333, 23.646], [4.135, 0.396, 18.125], [6.022, 9.023, 23.702], [6.37, 7.83, 18.866], [4.269, 1.373, 21.692], [8.79, 8.745, 16.233], [9.523, 5.212, 22.172], [4.272, 2.626, 23.276], [0.773, 7.875, 23.274], [7.998, 2.384, 15.996], [7.771, 7.876, 23.274], [7.697, 10.427, 18.28], [9.62, 4.145, 18.176], [0.823, 8.317, 17.943], [7.771, 1.376, 21.691], [0.772, 2.625, 23.275], [0.781, 1.573, 19.555], [2.523, 9.023, 23.706], [2.743, 0.872, 15.819], [0.774, 4.097, 21.886], [0.768, 1.374, 21.69], [2.522, 3.774, 23.704], [9.521, 6.58, 23.644], [7.769, 6.625, 21.689], [2.451, 2.818, 19.882], [0.702, 6.954, 19.442], [6.02, 6.582, 23.644], [9.522, 3.771, 23.697], [2.484, 7.923, 19.842], [2.524, 10.462, 22.177], [9.626, 9.578, 17.888], [6.022, 1.333, 23.646], [6.022, 5.212, 22.173], [7.903, 2.841, 18.083], [4.292, 5.418, 18.007], [7.782, 6.613, 19.607], [4.174, 1.655, 19.66], [7.772, 9.348, 21.886], [6.022, 10.462, 22.176], [9.523, 9.02, 23.697], [6.023, 3.774, 23.701], [7.854, 1.456, 19.596], [4.27, 6.623, 21.687], [9.266, 7.956, 19.258], [2.494, 0.251, 20.082], [0.879, 0.31, 17.96], [5.985, 5.492, 20.037], [4.272, 4.096, 21.887], [4.272, 7.874, 23.274], [5.902, 0.188, 20.043], [0.892, 2.953, 17.793], [7.772, 2.626, 23.275], [5.771, 9.68, 18.163], [5.967, 4.019, 18.182], [4.272, 9.346, 21.887], [2.587, 5.467, 20.001], [2.502, 4.227, 18.428], [4.258, 6.848, 19.457], [9.524, 10.461, 22.174], [0.776, 9.348, 21.888], [2.522, 5.211, 22.174], [7.772, 4.098, 21.885], [9.6, 0.221, 19.978], [4.06, 2.932, 17.916], [9.633, 2.76, 19.723], [9.533, 5.443, 19.949], [0.813, 5.468, 18.039], [9.522, 1.329, 23.647], [0.771, 6.622, 21.69], [6.103, 3.055, 16.392], [2.476, 9.422, 18.462], [5.739, 10.187, 16.195], [9.897, 5.014, 13.748], [6.899, 7.136, 16.246], [9.077, 10.147, 14.749], [0.887, 1.435, 16.013], [0.458, 10.418, 14.711], [7.873, 1.282, 14.379], [7.684, 5.417, 17.944], [6.003, 10.3, 13.636], [0.894, 2.849, 14.384], [2.588, 9.864, 13.916], [7.035, 0.617, 11.231], [4.297, 8.937, 12.353], [9.347, 0.942, 16.544], [4.528, 1.487, 16.306], [9.207, 3.962, 16.051], [5.994, 6.187, 14.4]]}, "structure_after_r2SCAN": {"cell_angstrom": [10.5, 10.5, 29.0], "elements": "O O O O Si O O Si O O O Si O O Si O O Si O O O O O O O O O O Si O Si O Si O O Si O Si O O O O Si O Si O O Si O O Si Si Si O O Si O O O O O Si Si O Si Si O Si Si Si O O O O O O O O O O Hf Hf Hf Hf Hf O Hf O O Hf Hf O O O O O O O O Hf O O O Hf Hf O Hf O O Hf Hf O Hf O O Hf O O O O O O Hf O O Hf Hf Hf O O Hf Hf Hf O Hf O O O O O O O O O Sc O Sr Sr Sc Sc O O O Sr O Sr O O O Sc O O", "tags": "010000101011000010001100101101100111011101101010101010001111111000110110212121212221211122121222221122121221111222212111122112112111222211111221111111111111111111", "positions_angstrom": [[1.927, 1.31, 7.69], [8.016, 9.408, 12.828], [3.949, 4.829, 5.919], [0.362, 1.265, 5.57], [1.901, 1.433, 6.058], [4.692, 8.739, 5.435], [2.967, 3.294, 12.834], [2.369, 4.428, 6.049], [1.479, 1.192, 12.362], [0.579, 6.617, 7.493], [0.21, 6.647, 12.27], [5.766, 5.61, 12.851], [9.398, 4.539, 7.27], [5.057, 4.369, 8.12], [8.849, 8.543, 6.115], [2.846, 0.21, 5.543], [0.957, 9.174, 12.013], [0.757, 1.27, 8.807], [10.086, 7.746, 5.394], [2.122, 8.178, 5.914], [3.832, 8.366, 17.863], [8.878, 4.21, 10.958], [7.41, 8.107, 5.482], [7.438, 3.297, 8.496], [5.438, 2.586, 9.91], [5.612, 6.641, 6.729], [4.776, 8.095, 9.783], [2.476, 7.363, 10.918], [5.364, 5.053, 6.689], [0.61, 3.72, 11.976], [4.471, 2.711, 12.937], [6.166, 9.104, 7.553], [8.04, 3.655, 7.018], [4.647, 1.851, 14.258], [0.308, 5.128, 9.607], [9.048, 8.012, 9.321], [9.86, 1.13, 8.002], [0.643, 0.146, 11.431], [4.616, 1.428, 11.871], [0.406, 2.6, 9.685], [2.357, 2.89, 5.496], [8.245, 9.207, 10.078], [7.836, 5.477, 10.814], [6.804, 4.389, 6.208], [1.47, 2.726, 12.96], [1.598, 4.3, 7.505], [7.395, 5.808, 12.35], [5.981, 8.136, 6.246], [9.578, 0.533, 11.462], [1.528, 5.65, 5.294], [5.546, 1.152, 10.57], [9.491, 1.085, 6.415], [6.089, 3.812, 9.191], [8.904, 10.156, 5.963], [3.611, 9.394, 7.741], [0.962, 7.053, 5.976], [5.471, 3.974, 12.734], [0.066, 7.993, 9.884], [8.37, 6.615, 9.815], [1.167, 0.17, 9.896], [6.453, 4.99, 10.183], [8.21, 10.137, 11.412], [4.044, 7.745, 11.249], [8.875, 8.168, 7.689], [4.966, 9.235, 8.632], [0.256, 5.11, 8.008], [4.789, 6.402, 11.823], [10.419, 3.87, 10.534], [3.306, 9.262, 6.142], [0.908, 7.652, 11.267], [5.098, 0.117, 9.454], [8.444, 2.309, 6.195], [2.19, 6.649, 23.499], [5.663, 2.756, 19.528], [2.186, 1.4, 23.502], [3.836, 0.445, 17.994], [5.687, 9.089, 23.558], [6.06, 7.879, 18.704], [3.935, 1.44, 21.548], [8.512, 8.806, 16.122], [9.188, 5.278, 22.028], [3.938, 2.693, 23.132], [0.439, 7.942, 23.129], [7.698, 2.426, 15.862], [7.436, 7.942, 23.129], [7.378, 10.489, 18.143], [9.291, 4.195, 18.05], [0.52, 8.371, 17.795], [7.437, 1.442, 21.547], [0.438, 2.692, 23.13], [0.462, 1.64, 19.426], [2.188, 9.09, 23.561], [2.487, 0.891, 15.698], [0.439, 4.163, 21.741], [0.434, 1.441, 21.546], [2.188, 3.841, 23.559], [9.186, 6.646, 23.5], [7.435, 6.692, 21.545], [2.13, 2.887, 19.745], [0.385, 7.008, 19.298], [5.686, 6.649, 23.5], [9.188, 3.838, 23.553], [2.161, 7.983, 19.708], [2.19, 10.528, 22.033], [9.325, 9.647, 17.778], [5.687, 1.4, 23.502], [5.688, 5.278, 22.029], [7.586, 2.894, 17.948], [3.96, 5.478, 17.859], [7.461, 6.67, 19.47], [3.853, 1.716, 19.52], [7.437, 9.415, 21.742], [5.688, 10.529, 22.032], [9.188, 9.086, 23.553], [5.688, 3.84, 23.556], [7.52, 1.514, 19.454], [3.936, 6.69, 21.543], [8.951, 8.011, 19.118], [2.174, 0.321, 19.944], [0.589, 0.366, 17.836], [5.657, 5.555, 19.889], [3.937, 4.163, 21.742], [3.937, 7.94, 23.13], [5.583, 0.25, 19.902], [0.565, 3.006, 17.662], [7.438, 2.693, 23.13], [5.461, 9.726, 18.029], [5.644, 4.084, 18.039], [3.938, 9.413, 21.743], [2.25, 5.533, 19.846], [2.174, 4.278, 18.283], [3.929, 6.894, 19.308], [9.189, 10.528, 22.03], [0.442, 9.414, 21.743], [2.188, 5.278, 22.029], [7.437, 4.165, 21.741], [9.281, 0.283, 19.826], [3.738, 2.988, 17.775], [9.31, 2.823, 19.593], [9.202, 5.502, 19.806], [0.483, 5.53, 17.892], [9.188, 1.396, 23.502], [0.437, 6.689, 21.545], [5.804, 3.103, 16.27], [2.167, 9.481, 18.341], [5.456, 10.21, 16.069], [9.736, 4.997, 13.69], [6.668, 7.199, 16.11], [8.839, 10.212, 14.659], [0.628, 1.468, 15.93], [0.221, 10.438, 14.65], [7.646, 1.349, 14.232], [7.368, 5.473, 17.802], [5.796, 10.306, 13.546], [0.758, 2.924, 14.372], [2.345, 9.673, 14.027], [6.964, 0.679, 11.195], [4.13, 8.916, 12.35], [9.058, 0.994, 16.426], [4.253, 1.536, 16.192], [8.901, 4.003, 15.909], [5.748, 6.151, 14.332]]}, "run_times": ["melt and quench of 2 cells with the learned potential PET-MAD, 64 runs (162 atoms): 1,805 to 4,701 s each on 4 vCPUs (AMD EPYC, Intel Xeon).", "r²SCAN relaxation, 128 runs (162 atoms): 118 to 1,779 s each on 16 vCPUs (AMD EPYC, Intel Xeon).", "HSE06 single point, 4 runs (162 atoms): 430 to 992 s each on 16 vCPUs (AMD EPYC, Intel Xeon)."]}